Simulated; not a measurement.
{"material": "amorphous Hf₆₂Zr₃₃La₅ oxide", "nominal_atomic_percent": {"Hf": 20.84, "La": 1.68, "O": 66.39, "Zr": 11.09}, "how_its_cells_were_made": "The learned potential PET-MAD-S 1.6 cooled 6 melts of about 101 atoms (starting temperature 4300 to 4500 K) at 94 to 290 K/ps, with its pressure corrected to DFT's, to 45% of their starting temperature, and then to 300 K in a few ps. VASP, in r²SCAN+rVV10 without spin, then relaxed each glass's atoms and volume at 0 K. Springs kept the hot anions from pairing. So fast a quench leaves more disorder than a real glass has, and the composition may really crystallise or unmix.", "cell": "Number 5 of 6. One cell's values scatter about the glass's.", "atoms_in_the_cell": {"Hf": 21, "O": 66, "Zr": 12}, "structure": {"method": "A learned potential's quench, last relaxed in r²SCAN+rVV10 by our DFT code.", "cubic_cell_side_angstrom": 10.644, "positions_angstrom": {"Hf": [[0.65, 9.99, 1.12], [3.73, 3.76, 2.79], [0.37, 2.12, 2.23], [8.72, 0.28, 3.8], [1.16, 5.94, 4.05], [4.78, 6.85, 7.98], [3.83, 8.82, 4.98], [9.19, 6.94, 2.2], [5.86, 6.46, 2.43], [9.62, 4.2, 10.12], [4.94, 4.71, 10.39], [3.81, 1.57, 0.09], [3.66, 8.33, 0.61], [1.95, 4.97, 7.61], [0.44, 7.75, 9.85], [9.07, 9.6, 6.95], [0.96, 1.58, 8.17], [4.6, 4.62, 5.63], [8.94, 3.62, 4.46], [7.02, 2.69, 1.91], [5.8, 9.79, 8.27]], "O": [[1.01, 6.75, 8.22], [8.25, 3.71, 0.74], [1.0, 4.5, 9.32], [3.34, 3.58, 6.96], [10.0, 0.78, 0.62], [4.44, 8.31, 9.36], [9.87, 5.26, 3.37], [7.07, 3.57, 3.76], [4.82, 5.2, 3.72], [10.25, 2.43, 9.39], [8.1, 1.77, 5.27], [8.15, 9.35, 2.58], [4.39, 2.63, 4.64], [0.08, 0.0, 3.04], [5.4, 8.34, 1.76], [0.01, 7.67, 3.41], [8.71, 4.67, 6.2], [2.25, 7.62, 4.61], [2.5, 1.14, 6.78], [10.24, 6.04, 0.41], [4.66, 2.02, 2.01], [8.83, 5.59, 8.69], [9.0, 2.12, 2.76], [2.14, 5.19, 2.46], [5.75, 4.35, 1.57], [5.88, 3.21, 6.67], [6.23, 5.68, 9.11], [5.38, 0.57, 6.74], [5.03, 2.91, 9.52], [9.35, 8.12, 8.67], [4.61, 0.43, 9.19], [2.42, 9.23, 2.12], [7.49, 6.68, 0.98], [0.19, 2.78, 4.31], [0.83, 3.16, 6.94], [0.69, 5.57, 5.98], [9.94, 10.51, 5.39], [3.29, 3.68, 0.68], [4.77, 8.6, 6.71], [0.38, 3.65, 1.05], [2.3, 2.2, 3.22], [6.72, 7.91, 7.95], [4.82, 10.38, 4.06], [0.21, 8.47, 6.44], [6.06, 5.91, 6.41], [2.0, 1.04, 1.13], [8.63, 7.6, 6.1], [7.95, 2.96, 8.81], [6.96, 9.17, 10.25], [4.39, 10.41, 1.0], [2.57, 1.99, 9.21], [9.98, 8.47, 0.83], [5.15, 7.62, 4.15], [10.15, 0.17, 8.22], [6.81, 0.88, 3.09], [2.01, 7.1, 0.31], [3.5, 6.1, 6.62], [7.4, 9.74, 5.42], [7.14, 1.12, 0.46], [2.37, 10.31, 4.61], [2.61, 4.42, 4.7], [1.51, 9.41, 10.04], [7.56, 6.83, 3.6], [3.5, 5.49, 9.12], [7.65, 10.62, 8.17], [4.34, 6.34, 0.93]], "Zr": [[1.81, 5.09, 0.43], [6.58, 9.99, 1.48], [6.1, 1.44, 5.03], [3.35, 0.37, 2.81], [0.71, 9.17, 4.62], [4.26, 1.94, 7.76], [7.69, 7.37, 9.67], [9.94, 6.53, 7.06], [8.66, 1.14, 9.62], [6.82, 7.75, 5.35], [2.02, 2.54, 5.32], [7.32, 4.36, 7.62]]}}, "density": {"method": "The volume that VASP's r²SCAN+rVV10 gave after the learned potential's quench.", "known_error": "It was 4% from the measured density (root mean square) in 45 oxide glasses and dense films.", "g_per_cm3": 8.12}, "thermal_conductivity": {"method": "Calculated by the harmonic theory of Allen and Feldman, in r²SCAN+rVV10 without spin, by our plane-wave PAW DFT code. That relaxed the cell's atoms again at its volume, to 0.003 eV/Å, and found its force constants by perturbation theory, at 500 eV and Γ. They were interpolated to 4×4×4 wavevectors, with the long-ranged forces of the Born charges. A mode's diffusivity sums its couplings to the others by the heat flux, and we gave that sum's delta function a Gaussian's standard deviation of 1.2 meV, which is four spacings of the lower half of the modes. The modes have Bose–Einstein statistics, and the structure is frozen at every temperature. Anharmonicity, the long free paths of sound waves, any electrons' heat and a film's interfaces are left out.", "known_error": "It usually reads low, and it failed its check on films. For about 55 bulk oxide glasses at room temperature, it gave a median 0.8 of the measured value, and 0.65 to 1.1 for eight in ten. About a quarter of those were measured as diffusivities, which we multiplied by our own heat capacities. For 19 oxide and nitride films the median was 0.8 too, but that range was 0.5 to 1.6, and it predicted the changes between one laboratory's films no better than assuming none. In–Zn and In–Ga–Zn oxides read 0.45 to 0.75, and no oxide of Hf or Zr could be checked. Other temperatures are nearly unchecked, and the cold values can be much lower still, as Si₃N₄'s was at 100 K.", "at_300_k_w_per_m_k": 0.92, "along_x_y_and_z_at_300_k_w_per_m_k": [0.9, 0.884, 0.978], "by_temperature_w_per_m_k": {"100 K": 0.432, "150 K": 0.613, "200 K": 0.75, "250 K": 0.849, "300 K": 0.92, "400 K": 1.01, "500 K": 1.06, "600 K": 1.09}}, "dielectric_response": {"method": "Perturbation theory in r²SCAN+rVV10 by our DFT code, on a shifted 2×2×2 mesh, with the ions' part from the harmonic modes at Γ. One soft mode can dominate that part in a cell.", "known_error": "These weren't themselves checked against measurements. In 356 oxide cells both constants were a median 2% above those of a method in VASP, whose static constant erred by about 25% against measured oxides. That one was 1.6 to 1.8 times too high for five of nine films with much La or Zr, and only 0.4 to 0.6 of the four highest measured constants, those of Nb₂O₅, SrTa₂O₆, LaLuO₃ and a bismuth borate.", "electronic_dielectric_constant": 4.57, "static_dielectric_constant": 23.1, "mean_born_charges_e": {"Hf": 5.03, "O": -2.54, "Zr": 5.15}}, "notes_on_the_results": {"remarks": ["1 of the 6 melts showed Bragg peaks at first, and ended amorphous only when cooled again, faster."]}, "run_times": ["r²SCAN+rVV10 relaxation, perturbation theory with a field and Allen–Feldman sums in our DFT code (99 atoms): 838 s on 16 vCPUs (AMD EPYC)."]}